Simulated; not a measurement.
{"film": "amorphous In₂O₃", "guest": "Ca", "charge": "+2", "method": "Plane-wave PAW DFT in our DFT code, at Γ, in fixed periodic cells with one added atom of the guest. Many starts were proposed by a learned potential, and r²SCAN found every structure here, with a cutoff of 330 eV, coarse grids and a held total spin. Energies are single points at those structures, with a free spin and the program's search for lower electronic states, in r²SCAN, r²SCAN+rVV10 and PBEsol at 570 eV, and in HSE06 and DD-PBE0 at 510 eV. (The cutoffs are smooth, and the program's warnings quote their upper ends, 10% higher.) Another method may prefer another site, spin or path than r²SCAN's. DD-PBE0 is PBE0 with 1/ε∞ of exact exchange, here 0.23. A full shell with a wide gap was tested for a magnetic state only in r²SCAN. There is no spin–orbit coupling, and no thermal or zero-point term. A cell's highest filled and lowest empty Kohn–Sham levels are given where they lie at the guest, shifted for its images, which can put them outside the gap.", "cells": "The film is modelled by 6 periodic cells, with no surface, which were chosen from 8 for a low energy and a wide gap. First the learned potential PET-MAD-S 1.6 quenched them from the melt at a median rate of about 60 K/ps, with springs to keep hot anions from pairing. r²SCAN, in an earlier build of our DFT code, then aged each by keeping whichever of over 100 local disturbances lowered it, and r²SCAN+rVV10 relaxed it to zero stress. This record uses 2 of them.", "check_against_measurements": "This film and charge haven't been checked. In the method's main check, which it missed, singly charged ions' barriers in SiO₂ and As₂Se₃ were about a quarter too low. Six looser comparisons were from 56% too low to 31% too high, and four disputed or doubtful measurements were missed by factors of 2 to 9.", "known_errors": "Cells' barriers scatter by a median 21% of their mean. A missed chain leaves a barrier too high, and a missed site too low. Searched twice as hard from another seed, 11 barriers under 2.8 eV moved by a mean of 7% (37% at worst). Higher ones are usually too high: 11 moved by a mean of 12% (39% at worst), mostly downwards. The RPA, at r²SCAN's structures, differed from 113 full shells' barriers by a mean of 4%, and VASP's r²SCAN from 14 barriers by 1%. In cells four times as large, 9 barriers at charge +1 moved by a mean of 1.4%, and 3 other saddles weren't found again. Real films have rarer and deeper traps, and other defects, than a few small cells do.", "film_alone": {"atoms_in_a_cell": {"In": 42, "O": 63}, "density_g_per_cm3": 7.13, "r²SCAN_permittivity_at_Γ_as_a_median_of_three_cells": {"static": 15.25, "optical": 4.4}, "gap_at_Γ_eV": {"r²SCAN": 1.14, "r²SCAN+rVV10": 1.1, "PBEsol": 0.56, "HSE06": 2.1, "DD-PBE0": 2.64}}, "definitions": "A cell's barrier is the highest top on the lowest chain of hops found that takes the guest from its lowest site to a site at least 10 Å away, and counts from the lowest site. The search, in r²SCAN, pulled the guest from the low sites in many directions, ran elastic bands between some of them, converged the saddles that mattered, and relaxed to both sides of each. The other methods were run only at the first site and r²SCAN's one or two highest tops, so they can miss their own highest. It's that atom's own barrier, with no field and no other defect. The charge is the whole cell's, and the barrier has no correction for its images. The film's strain energy is that of its atoms as they stand, with the guest taken away, over the untouched film. Its lasting change compares the last site with the first, each emptied and relaxed. Two of the film's atoms count as bonded up to 0.33 Å over their covalent radii's sum, unless both are Si, Ge, B or P and they share two or more N, O or C neighbours. A bond is listed as broken or made only if their distance also changes by over 0.5 Å, and a metal's contacts with metals, Si or Ge aren't listed.", "this_charge's_mean_energy_over_the_stablest_at_mid-gap_eV": {"r²SCAN": 0.0, "HSE06": 0.0}, "mean_barrier_eV": {"r²SCAN": 2.76, "r²SCAN+rVV10": 2.75, "PBEsol": 2.53, "HSE06": 2.73, "DD-PBE0": 2.73}, "methods_spread_percent_of_r²SCAN's": 8, "methods_agree_on_the_cells'_order": true, "rates": {"about": "log₁₀ of the rate a second of such a move, from each method's mean barrier, with an assumed prefactor of 10¹³ a second, no field, and the film and the charge unchanged. An error of 0.2 eV is 1.5 powers of ten at 400 °C.", "100 °C": {"r²SCAN": -24.3, "r²SCAN+rVV10": -24.1, "PBEsol": -21.2, "HSE06": -23.9, "DD-PBE0": -23.9, "r²SCAN's_slowest_and_fastest_cells": [-30.5, -18.0]}, "400 °C": {"r²SCAN": -7.7, "r²SCAN+rVV10": -7.6, "PBEsol": -5.9, "HSE06": -7.4, "DD-PBE0": -7.4, "r²SCAN's_slowest_and_fastest_cells": [-11.1, -4.2]}}, "by_cell": {"cell 1": {"search": "5 paths that a learned potential proposed, 174 pulls and 11 bands met 122 sites and 27 converged saddles, in 7,890 force calls, of which the last 3,891 gained little or nothing.", "barrier_eV": {"r²SCAN": 2.29, "r²SCAN+rVV10": 2.29, "PBEsol": 2.1, "HSE06": 2.31, "DD-PBE0": 2.3}, "r²SCAN": {"lowest_site": {"film's_bonds_changed": {"broken": {"In–O": 4}}, "neighbours_Å": "O 2.22, O 2.23, O 2.44, O 2.45, O 2.52, O 2.54, O 2.88, In 2.93, In 2.98", "guest's_Bader_charge_e": 1.55, "cell's_moment_μB": 0, "film's_strain_energy_eV": 2.86, "atoms_within_3.6_Å_of_the_guest_xyz": "O 1.42 1.08 1.31; O 1.33 -1.79 -0.14; O -2.32 -0.74 0.02; O 0.31 1.90 -1.51; O -0.32 -1.34 2.11; O -1.51 1.87 0.83; O 0.58 -0.61 -2.76; In -1.19 0.47 2.64; In -0.26 -2.88 0.60; In -1.04 0.68 -2.71; In 2.11 2.14 -0.36; In 2.40 -1.36 -1.97; O 3.26 0.41 -1.08"}, "highest_top": {"distance_from_the_lowest_site_Å": 5.8, "film's_bonds_changed_since_then": {"broken": {"In–O": 8}, "made": {"In–O": 9}}, "neighbours_Å": "O 2.15, O 2.18, O 2.26, O 2.34, O 2.43, In 2.80, O 2.98", "guest's_Bader_charge_e": 1.52, "cell's_moment_μB": 0, "film's_strain_energy_eV": 4.94, "atoms_within_3.6_Å_of_the_guest_xyz": "O -1.29 -0.68 -1.58; O 1.42 1.44 0.81; O 1.50 -1.57 0.63; O -1.70 1.55 0.44; O -1.13 -1.25 1.75; In -0.05 2.79 -0.20; In 0.04 -2.30 -1.63; O 1.60 -0.93 -2.34; In 0.68 -0.91 2.77; O 0.79 2.14 -2.01; In -3.07 -0.43 0.70; In 3.15 -0.17 0.83; O -0.64 0.70 3.46"}, "hops": [{"top_eV": 2.0, "neighbours_at_the_top_Å": "O 2.16, O 2.19, O 2.19, O 2.24, O 2.62, O 2.71, In 2.81", "next_site_eV": 0.2, "neighbours_there_Å": "O 2.23, O 2.32, O 2.33, O 2.33, O 2.35, O 2.43", "guest_moves_Å": 5.5, "film's_largest_move_Å": 1.7, "lesser_sites_passed": 4}, {"top_eV": 1.28, "neighbours_at_the_top_Å": "O 2.20, O 2.25, O 2.30, O 2.40, O 2.77, O 2.79, In 2.81", "next_site_eV": 0.5, "neighbours_there_Å": "O 2.28, O 2.28, O 2.28, O 2.34, O 2.46, O 2.50, In 2.78", "guest_moves_Å": 2.5, "film's_largest_move_Å": 1.4, "lesser_sites_passed": 1}, {"top_eV": 2.29, "neighbours_at_the_top_Å": "O 2.15, O 2.18, O 2.26, O 2.34, O 2.43, In 2.80, O 2.98", "next_site_eV": 0.95, "neighbours_there_Å": "O 2.22, O 2.25, O 2.35, O 2.36, O 2.41, O 2.63, O 2.69", "guest_moves_Å": 2.9, "film's_largest_move_Å": 2.2, "lesser_sites_passed": 1}, {"top_eV": 1.99, "neighbours_at_the_top_Å": "O 2.19, O 2.22, O 2.23, O 2.26, O 2.48, O 2.79, In 2.79", "next_site_eV": 1.58, "neighbours_there_Å": "O 2.17, O 2.17, O 2.19, O 2.25, O 2.26, O 2.77, In 2.79", "guest_moves_Å": 2.0, "film's_largest_move_Å": 1.4}, {"top_eV": 2.0, "neighbours_at_the_top_Å": "O 2.13, O 2.16, O 2.26, O 2.50, O 2.98, O 3.00", "next_site_eV": 0.4, "neighbours_there_Å": "O 2.17, O 2.20, O 2.33, O 2.34, O 2.38, O 2.38, In 2.77", "guest_moves_Å": 3.1, "film's_largest_move_Å": 1.2, "lesser_sites_passed": 3}, {"top_eV": 1.26, "neighbours_at_the_top_Å": "O 2.12, O 2.18, O 2.20, O 2.25, O 2.53, In 2.67, In 2.92", "next_site_eV": 1.04, "neighbours_there_Å": "O 2.22, O 2.23, O 2.24, O 2.28, O 2.30, O 2.42, In 2.76, In 2.78", "guest_moves_Å": 3.0, "film's_largest_move_Å": 1.2, "lesser_sites_passed": 3}], "film's_bonds_changed_at_the_end": {"broken": {"In–O": 2}, "made": {"In–O": 6}}, "lasting_change_in_the_film_eV": 0.0}}, "cell 2": {"search": "8 paths that a learned potential proposed, 260 pulls and 9 bands met 171 sites and 36 converged saddles, in 11,710 force calls, of which the last 4,884 gained little or nothing.", "barrier_eV": {"r²SCAN": 3.22, "r²SCAN+rVV10": 3.22, "PBEsol": 2.95, "HSE06": 3.16, "DD-PBE0": 3.16}, "r²SCAN": {"lowest_site": {"film's_bonds_changed": {"broken": {"In–O": 10}, "made": {"In–O": 11}}, "neighbours_Å": "O 2.24, O 2.29, O 2.34, O 2.47, O 2.49, O 2.78, O 3.01", "guest's_Bader_charge_e": 1.6, "cell's_moment_μB": 0, "film's_strain_energy_eV": 3.1, "atoms_within_3.6_Å_of_the_guest_xyz": "O -0.79 1.16 1.75; O 1.49 -0.57 -1.64; O 1.93 0.87 1.00; O -0.44 -1.63 1.80; O -1.19 -1.96 -0.97; O -0.50 2.09 -1.76; O -2.96 0.11 0.52; In 0.46 -2.18 -2.30; In -2.04 -0.44 2.50; In 0.93 0.97 -3.05; In 0.96 1.57 2.80; In -2.46 2.17 1.06; In -3.09 -1.24 -1.15; O 2.50 1.87 -1.68; In -0.84 -3.39 0.59"}, "highest_top": {"distance_from_the_lowest_site_Å": 9.9, "film's_bonds_changed_since_then": {"broken": {"In–O": 15}, "made": {"In–O": 13}}, "neighbours_Å": "O 2.14, O 2.18, O 2.29, O 2.34, O 2.46, O 2.96", "guest's_Bader_charge_e": 1.54, "cell's_moment_μB": 0, "film's_strain_energy_eV": 4.25, "atoms_within_3.6_Å_of_the_guest_xyz": "O -0.74 0.62 -1.91; O -1.38 -0.42 1.63; O 1.61 -0.40 1.57; O 2.05 -0.02 -1.13; O -1.13 2.14 0.48; In 2.11 -1.93 -0.34; In -2.74 0.78 0.47; O 0.51 -2.37 -1.70; In 0.12 -0.18 3.18; In 2.86 1.31 0.61; In -0.21 -0.99 -3.09; In 1.09 1.90 -2.42; O 2.13 2.63 -0.82"}, "hops": [{"top_eV": 0.78, "neighbours_at_the_top_Å": "O 2.29, O 2.34, O 2.37, O 2.38, O 2.44, O 2.75, O 2.78", "next_site_eV": 0.4, "neighbours_there_Å": "O 2.23, O 2.28, O 2.33, O 2.36, O 2.45, O 2.74, O 2.98", "guest_moves_Å": 0.7, "film's_largest_move_Å": 2.0, "lesser_sites_passed": 1}, {"top_eV": 1.96, "neighbours_at_the_top_Å": "O 2.26, O 2.28, O 2.30, O 2.33, O 2.33, O 2.35, In 2.81, O 2.89", "next_site_eV": 1.75, "neighbours_there_Å": "O 2.17, O 2.29, O 2.29, O 2.38, O 2.39, O 2.48, O 2.63, In 2.82", "guest_moves_Å": 2.6, "film's_largest_move_Å": 1.7, "lesser_sites_passed": 5}, {"top_eV": 2.52, "neighbours_at_the_top_Å": "O 2.07, O 2.15, O 2.21, O 2.43", "next_site_eV": 0.45, "neighbours_there_Å": "O 2.18, O 2.20, O 2.23, O 2.27, O 2.58, O 2.74, O 2.99", "guest_moves_Å": 3.0, "film's_largest_move_Å": 0.7}, {"top_eV": 1.7, "neighbours_at_the_top_Å": "O 2.11, O 2.11, O 2.17, O 2.84", "next_site_eV": 1.11, "neighbours_there_Å": "O 2.21, O 2.22, O 2.26, O 2.35, O 2.48, O 2.68", "guest_moves_Å": 2.4, "film's_largest_move_Å": 1.3, "lesser_sites_passed": 1}, {"top_eV": 3.22, "neighbours_at_the_top_Å": "O 2.14, O 2.18, O 2.29, O 2.34, O 2.46, O 2.96", "next_site_eV": 0.86, "neighbours_there_Å": "O 2.20, O 2.31, O 2.38, O 2.41, O 2.50, O 2.57, O 2.91", "guest_moves_Å": 4.7, "film's_largest_move_Å": 1.4}], "film's_bonds_changed_at_the_end": {"broken": {"In–O": 10}, "made": {"In–O": 12}}, "lasting_change_in_the_film_eV": -1.32}}}, "run_times": ["further relaxations at one charge, in r²SCAN at the searches' cutoff, in our DFT code, 2 runs (106 atoms): 1,712 to 2,725 s each on 8 vCPUs (Intel Xeon).", "a stretch of the search for hops, in r²SCAN at the searches' cutoff, in our DFT code, 5 runs (106 atoms): 1,444 to 7,669 s each on 16 vCPUs (AMD EPYC, AMD EPYC 9755, Intel Xeon).", "searches for saddles and their ends with a learned potential, and not DFT, 4 runs (106 atoms): 460 to 750 s each on one shared H100.", "saddles from proposed paths, in r²SCAN at the searches' cutoff, in our DFT code, 2 runs (106 atoms): 2,283 to 8,410 s each on 8 vCPUs (Intel Xeon).", "bands that could complete a lower chain, in r²SCAN at the searches' cutoff, in our DFT code, 2 runs (106 atoms): 18 to 58 s each on one H100.", "single points in r²SCAN, with the search for lower states, in our DFT code, 8 runs (105 to 106 atoms): 44 to 794 s each on 8 vCPUs (AMD EPYC, AMD EPYC 9755, Intel Xeon).", "single points in r²SCAN, then r²SCAN+rVV10, then PBEsol, with the search for lower states, in our DFT code, 4 runs (106 atoms): 163 to 384 s each on 8 vCPUs (AMD EPYC 9755, Intel Xeon).", "single points in HSE06, then DD-PBE0, with the search for lower states, in our DFT code, 4 runs (106 atoms): 26 to 28 s each on one H100.", "relaxations of the film with the guest taken out, in r²SCAN at the searches' cutoff, in our DFT code, 2 runs (105 atoms): 219 to 991 s each on 4 vCPUs (AMD EPYC 9755, Intel Xeon)."]}